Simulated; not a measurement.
{"material": "amorphous Al₀.₉Hf₀.₁O₁.₅₅ on GaN", "family": "amorphous insulators on GaN and silicon carbide", "design": {"channel": "GaN", "host": "Al", "guest": "Hf", "share": 0.1, "nitrogen": 0}, "what": "one cell of amorphous Al₀.₉Hf₀.₁O₁.₅₅", "formula": "Al42Hf5O73", "method": "Quenched from the melt with the learned potential PET-MAD, which also gave the vibrations, and relaxed with its cell in r²SCAN (our DFT code). The gap with vibrations is from one snapshot, so its difference from the gap at rest is noisy. A gap is at Γ. It passes over one filled level for every 20 anions, and up to as many empty ones that are spread over fewer than ten atoms. Our DFT code is version 0.2.0, and VASP is version 6.6.1, in our patched build r10. PET-MAD gives forces in two ways, as the gradient of its energy and by a quicker direct prediction, which needn't agree with it. This cell was quenched with the gradient, and the glasses in the method's own check against measurements with the direct forces. The optical permittivity is from r²SCAN in VASP.", "check_against_measurements": {"summary": "Barriers for holes were compared with 18 photoemission values from three groups, mostly of simple oxides on GaN. A change of insulator within one group's values was 0.63 eV off, against 1.03 eV for predicting no change, but among the metal oxides alone it was hardly better than predicting no change. Barriers for electrons failed the same check (1.6 eV off, no better than no change), and oxynitrides, the interface's own dipole and the other properties are unchecked.", "properties": {"barrier for holes": {"bar": "missed, with an error in a change of 0.63 eV, where 0.5 was allowed and predicting no change gives 1.03", "least_change_taken_as_resolved": "0.65 eV"}}, "failed": {"barrier for electrons": "an error in a change of 1.63 eV, against a bar of 0.50 and 1.60 for predicting no change"}}, "known_limit": "Against 12 measured cases on GaN and SiC, ten of this method's conduction edges were within about 0.8 eV, as often high as low. MgO's was about 3 eV too low, and that of an oxide of Al and Ti 1.5 eV too high. So a change in the barrier for electrons between insulators was no better than predicting none.", "caveats": ["By our own rule, a cell is partly crystallised if its cations' strongest Bragg peak is over half a perfect crystal's. Glassy ones have 0.15 to 0.4 of it, and some lie between.", "The hybrid's gaps of these glasses can miss those of real films by about 2 eV either way. Silica's is 9.9 eV against a measured 8.9 (Afanas'ev and Stesmans, 2000), and MgO's barriers on GaN are 2.3 eV for holes and 0.1 for electrons, against a measured 1.2 and 2.8 (Supardan and colleagues, 2019)."], "quench_ps": 13.8, "partly_crystallised": false, "density_g_cm3": 3.965, "optical_permittivity_zz": 2.941, "gap_ev": {"r2scan": 4.615, "hse06": 5.693, "dielectric_dependent_pbe0": 7.347, "dielectric_dependent_pbe0_with_vibrations": 6.929}, "cations": {"Al": {"anions_around": 4.667, "median_bond_angstrom": 1.818}, "Hf": {"anions_around": 6.2, "median_bond_angstrom": 2.107}}, "largest_force_left_ev_angstrom": 0.023, "structure_from_learned_potential": {"lattice_angstrom": [[11.058, 0.0, 0.0], [0.0, 11.058, 0.0], [0.0, 0.0, 11.058]], "sites_fractional": [["O", 0.6191, 0.8902, 0.0775], ["Al", 0.1024, 0.3148, 0.9248], ["Al", 0.6332, 0.975, 0.2164], ["Al", 0.3642, 0.014, 0.7875], ["Hf", 0.6183, 0.7698, 0.7472], ["O", 0.3747, 0.2842, 0.9387], ["O", 0.476, 0.4818, 0.349], ["O", 0.5968, 0.3538, 0.9542], ["O", 0.8051, 0.3289, 0.6483], ["Al", 0.8692, 0.1096, 0.3148], ["O", 0.3826, 0.8394, 0.0051], ["Al", 0.3566, 0.4365, 0.9867], ["O", 0.3473, 0.0519, 0.948], ["O", 0.4065, 0.4983, 0.5938], ["Al", 0.851, 0.154, 0.0867], ["Al", 0.4787, 0.9769, 0.0309], ["O", 0.1928, 0.334, 0.2715], ["Al", 0.8605, 0.6329, 0.9009], ["O", 0.1195, 0.3948, 0.6896], ["Al", 0.4299, 0.5765, 0.7325], ["O", 0.0027, 0.5782, 0.8281], ["O", 0.3714, 0.4478, 0.1444], ["O", 0.6074, 0.8498, 0.5781], ["O", 0.2568, 0.585, 0.7307], ["O", 0.9431, 0.5464, 0.5865], ["O", 0.9548, 0.1981, 0.2135], ["Al", 0.2461, 0.4697, 0.6078], ["O", 0.9779, 0.6519, 0.3831], ["Al", 0.1124, 0.9011, 0.6997], ["O", 0.3671, 0.198, 0.178], ["O", 0.2189, 0.6943, 0.9467], ["O", 0.7161, 0.697, 0.2147], ["Al", 0.8981, 0.6959, 0.6062], ["O", 0.3524, 0.716, 0.4171], ["O", 0.2046, 0.4427, 0.9314], ["O", 0.5676, 0.1252, 0.5516], ["O", 0.2301, 0.0008, 0.3015], ["O", 0.1171, 0.8966, 0.0417], ["Al", 0.5473, 0.5214, 0.5197], ["Al", 0.1144, 0.0139, 0.4232], ["O", 0.942, 0.7841, 0.2146], ["O", 0.6467, 0.9203, 0.3667], ["Al", 0.4202, 0.2144, 0.5671], ["Al", 0.9629, 0.8541, 0.0784], ["Al", 0.8992, 0.2652, 0.5351], ["O", 0.1294, 0.1834, 0.8269], ["Al", 0.8677, 0.2195, 0.7755], ["Al", 0.1597, 0.5754, 0.8566], ["Al", 0.1735, 0.3217, 0.4249], ["O", 0.9619, 0.1716, 0.6493], ["O", 0.6337, 0.6885, 0.9357], ["O", 0.011, 0.9615, 0.8106], ["O", 0.7424, 0.4746, 0.3051], ["Al", 0.9761, 0.4586, 0.7174], ["O", 0.7691, 0.4983, 0.8866], ["O", 0.987, 0.4593, 0.2749], ["Al", 0.9724, 0.8163, 0.3748], ["Al", 0.6115, 0.5756, 0.2704], ["O", 0.2774, 0.3082, 0.5621], ["O", 0.9051, 0.7821, 0.9468], ["O", 0.3342, 0.1186, 0.6746], ["O", 0.4402, 0.7316, 0.7713], ["Al", 0.6514, 0.2572, 0.6332], ["Al", 0.3082, 0.1798, 0.0371], ["O", 0.5863, 0.2982, 0.2428], ["Al", 0.3712, 0.0828, 0.302], ["Al", 0.5477, 0.9763, 0.4926], ["O", 0.4529, 0.5205, 0.8862], ["O", 0.7897, 0.3063, 0.075], ["O", 0.5725, 0.1056, 0.9475], ["O", 0.4041, 0.2192, 0.3959], ["Hf", 0.8778, 0.5991, 0.2302], ["O", 0.0168, 0.3685, 0.0496], ["Al", 0.6818, 0.7832, 0.4483], ["O", 0.1366, 0.0062, 0.5911], ["Al", 0.6145, 0.5209, 0.9373], ["Al", 0.8922, 0.8507, 0.8], ["O", 0.6239, 0.5145, 0.1042], ["Hf", 0.35, 0.6081, 0.2826], ["Hf", 0.0588, 0.0574, 0.9559], ["O", 0.6197, 0.6386, 0.4287], ["O", 0.0115, 0.3526, 0.4737], ["Al", 0.6869, 0.3362, 0.3664], ["O", 0.0031, 0.7908, 0.6772], ["Al", 0.6113, 0.7301, 0.0926], ["Al", 0.5169, 0.2486, 0.8734], ["O", 0.5132, 0.9515, 0.7839], ["Al", 0.2384, 0.8012, 0.0718], ["O", 0.7996, 0.2204, 0.4147], ["Al", 0.0505, 0.3302, 0.2005], ["O", 0.7506, 0.0834, 0.2057], ["O", 0.2477, 0.7522, 0.2173], ["O", 0.1851, 0.4966, 0.4579], ["O", 0.9541, 0.9909, 0.3769], ["Al", 0.8761, 0.4145, 0.9871], ["O", 0.8978, 0.1537, 0.9253], ["O", 0.9463, 0.3532, 0.8399], ["Al", 0.2775, 0.8492, 0.3648], ["O", 0.9239, 0.0053, 0.0743], ["O", 0.5111, 0.2779, 0.7138], ["O", 0.7446, 0.9139, 0.8022], ["O", 0.8934, 0.5688, 0.0533], ["Al", 0.4165, 0.3292, 0.2629], ["O", 0.1238, 0.8461, 0.4242], ["O", 0.6169, 0.3687, 0.5086], ["Al", 0.0226, 0.5097, 0.4361], ["O", 0.589, 0.5988, 0.6718], ["O", 0.1306, 0.1697, 0.4527], ["Al", 0.6439, 0.356, 0.1066], ["O", 0.2541, 0.8932, 0.7794], ["O", 0.4056, 0.9645, 0.4253], ["O", 0.8076, 0.707, 0.745], ["Al", 0.3285, 0.7789, 0.8643], ["O", 0.492, 0.6778, 0.196], ["Hf", 0.1528, 0.1857, 0.6444], ["Al", 0.6473, 0.0345, 0.8232], ["O", 0.1524, 0.1942, 0.0425], ["O", 0.4783, 0.0106, 0.1934], ["O", 0.8371, 0.7863, 0.4863], ["O", 0.7159, 0.1597, 0.755]]}, "structure_after_r2scan": {"lattice_angstrom": [[11.06, -0.239, -0.062], [-0.239, 11.263, -0.099], [-0.062, -0.099, 10.743]], "sites_fractional": [["O", 0.6112, 0.8888, 0.0727], ["Al", 0.1035, 0.3152, 0.9311], ["Al", 0.6286, 0.9879, 0.2051], ["Al", 0.366, 0.9986, 0.7768], ["Hf", 0.6257, 0.7767, 0.7251], ["O", 0.3757, 0.2836, 0.9376], ["O", 0.4627, 0.474, 0.3486], ["O", 0.604, 0.3418, 0.9551], ["O", 0.8151, 0.33, 0.6566], ["Al", 0.8713, 0.1112, 0.3175], ["O", 0.3737, 0.8381, 0.9877], ["Al", 0.3548, 0.4353, 0.982], ["O", 0.3381, 0.0497, 0.939], ["O", 0.4077, 0.4914, 0.6046], ["Al", 0.8614, 0.1569, 0.0869], ["Al", 0.4689, 0.9704, 0.0211], ["O", 0.1996, 0.3411, 0.2853], ["Al", 0.8393, 0.6382, 0.9148], ["O", 0.1068, 0.4677, 0.7017], ["Al", 0.4483, 0.5776, 0.7408], ["O", 0.9818, 0.5815, 0.8466], ["O", 0.3517, 0.4547, 0.1427], ["O", 0.6035, 0.8439, 0.557], ["O", 0.2784, 0.6104, 0.7422], ["O", 0.9142, 0.5395, 0.5855], ["O", 0.9593, 0.2075, 0.2222], ["Al", 0.2462, 0.4846, 0.6181], ["O", 0.9791, 0.6603, 0.4127], ["Al", 0.1158, 0.8882, 0.6866], ["O", 0.3656, 0.2063, 0.1796], ["O", 0.2031, 0.6882, 0.9413], ["O", 0.7127, 0.7021, 0.2366], ["Al", 0.8916, 0.6915, 0.5823], ["O", 0.3517, 0.7302, 0.4182], ["O", 0.2082, 0.4402, 0.9173], ["O", 0.5714, 0.1247, 0.5436], ["O", 0.2311, 0.0087, 0.2915], ["O", 0.1184, 0.8969, 0.0414], ["Al", 0.5464, 0.5138, 0.5222], ["Al", 0.1151, 0.0173, 0.4097], ["O", 0.9436, 0.7783, 0.2176], ["O", 0.6418, 0.9239, 0.3515], ["Al", 0.4253, 0.2073, 0.5724], ["Al", 0.9648, 0.8567, 0.083], ["Al", 0.9066, 0.2657, 0.5404], ["O", 0.1304, 0.1905, 0.8265], ["Al", 0.8727, 0.2171, 0.7803], ["Al", 0.1446, 0.5652, 0.8407], ["Al", 0.1715, 0.3238, 0.4431], ["O", 0.9624, 0.1684, 0.6506], ["O", 0.6687, 0.6706, 0.9566], ["O", 0.0221, 0.9545, 0.8031], ["O", 0.745, 0.4775, 0.3197], ["Al", 0.9438, 0.4676, 0.7274], ["O", 0.773, 0.4881, 0.8813], ["O", 0.994, 0.4715, 0.287], ["Al", 0.9692, 0.8222, 0.3779], ["Al", 0.6053, 0.5617, 0.2701], ["O", 0.2542, 0.315, 0.5901], ["O", 0.8996, 0.7874, 0.9486], ["O", 0.3348, 0.1097, 0.6711], ["O", 0.4659, 0.7291, 0.7942], ["Al", 0.6567, 0.2557, 0.6339], ["Al", 0.308, 0.1779, 0.033], ["O", 0.6037, 0.2809, 0.2491], ["Al", 0.3732, 0.0916, 0.3], ["Al", 0.5507, 0.9747, 0.4838], ["O", 0.4661, 0.5129, 0.8913], ["O", 0.8014, 0.3045, 0.0713], ["O", 0.5664, 0.0984, 0.9422], ["O", 0.3865, 0.225, 0.4085], ["Hf", 0.876, 0.5992, 0.2475], ["O", 0.0277, 0.3811, 0.0587], ["Al", 0.6751, 0.7776, 0.4122], ["O", 0.1369, 0.999, 0.5819], ["Al", 0.6236, 0.5071, 0.9469], ["Al", 0.8941, 0.8455, 0.7933], ["O", 0.6258, 0.4942, 0.1162], ["Hf", 0.349, 0.6168, 0.2852], ["Hf", 0.065, 0.0537, 0.9563], ["O", 0.6055, 0.6325, 0.4266], ["O", 0.0183, 0.3584, 0.4855], ["Al", 0.6935, 0.3336, 0.3723], ["O", 0.0019, 0.7825, 0.6628], ["Al", 0.6181, 0.7343, 0.0997], ["Al", 0.5146, 0.2405, 0.8745], ["O", 0.5166, 0.9527, 0.764], ["Al", 0.2338, 0.7977, 0.0589], ["O", 0.8032, 0.2199, 0.4208], ["Al", 0.0526, 0.3419, 0.2123], ["O", 0.7557, 0.0862, 0.1987], ["O", 0.2544, 0.7549, 0.2102], ["O", 0.1907, 0.5065, 0.4635], ["O", 0.9526, 0.9918, 0.3724], ["Al", 0.8861, 0.4211, 0.9895], ["O", 0.9067, 0.1459, 0.9251], ["O", 0.9539, 0.3499, 0.8453], ["Al", 0.279, 0.8573, 0.3563], ["O", 0.9355, 0.008, 0.0834], ["O", 0.5139, 0.2705, 0.7123], ["O", 0.7493, 0.9177, 0.7969], ["O", 0.8818, 0.5676, 0.0685], ["Al", 0.3716, 0.3422, 0.2678], ["O", 0.1247, 0.8532, 0.4108], ["O", 0.6206, 0.3681, 0.5148], ["Al", 0.0263, 0.5155, 0.4538], ["O", 0.5955, 0.5981, 0.6687], ["O", 0.1215, 0.1711, 0.4504], ["Al", 0.6531, 0.3392, 0.1112], ["O", 0.2611, 0.8734, 0.7561], ["O", 0.4059, 0.9708, 0.4173], ["O", 0.8032, 0.7131, 0.7325], ["Al", 0.3191, 0.7512, 0.8416], ["O", 0.4952, 0.6689, 0.1898], ["Hf", 0.1535, 0.1658, 0.6453], ["Al", 0.6498, 0.0325, 0.818], ["O", 0.1529, 0.1964, 0.0464], ["O", 0.4746, 0.0207, 0.1827], ["O", 0.8261, 0.7913, 0.4713], ["O", 0.7192, 0.1593, 0.7544]]}, "run_times": ["r²SCAN and HSE06 on the channel's crystal in our DFT code (4 atoms): 11 s on 16 vCPUs (Intel Xeon).", "melt and quench of the insulator on the channel with PET-MAD, 10 runs (302 atoms): 782 to 4,257 s each on 16 vCPUs (AMD EPYC, Intel Xeon).", "r²SCAN relaxation of the stack in our DFT code, 10 runs (392 atoms): 305 to 552 s each on 16 vCPUs (AMD EPYC, Intel Xeon).", "melt, quench and vibrations of the glass with PET-MAD, on its energy's gradient, 6 runs (120 atoms): 5,559 to 5,728 s each on 4 vCPUs (AMD EPYC).", "r²SCAN relaxation of the glass in our DFT code, 6 runs (120 atoms): 136 to 316 s each on 16 vCPUs (AMD EPYC, Intel Xeon).", "levels of the glass in our DFT code, once with HSE06 and twice with dielectric-dependent PBE0, 6 runs (120 atoms): 265 to 451 s each on 16 vCPUs (AMD EPYC, Intel Xeon)."]}